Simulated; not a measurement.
{"formula": "Ti2Rh2Sn", "space_group": "P4/mbm", "property": "optical response and colour of a metal", "method": {"name": "r²SCAN", "program": "dft", "known_error": "In our tests on 21 metals, its reflectance near 633 nm missed the measured one by 4 percentage points in the median, but by 19 to 28 in copper, TiN and AuAl₂, and in an earlier test by 38 in VN."}, "notes": ["The spectrum is that of independent particles, without local fields or spin–orbit coupling. The free electrons' damping isn't calculated, but taken as 0.1 eV. The transitions between bands are smeared by 0.1 eV, and their lifetimes, which would smooth peaks and dips, are left out.", "A reflectance is a flat surface's at normal incidence, and the colour is that of its mirror reflection in daylight. They and ε are means over polarisations. The film is free-standing and has that mean ε, and the sunlight is AM1.5G. The sphere is far smaller than the wavelength, and a value for a range is a mean over photon energy. The dip is the lowest clear local minimum from 390 to 750 nm, and its place is only rough.", "The lowest plasmon is taken as the first energy at which ε₁ rises through zero with an ε₂ under 2, or under 5 if that zero is sharp. The strongest peak of energy loss can lie far higher. Over 8 eV ε₁ often grazes zero, so the plasmon can be many eV wide, and another zero could have counted. Its energy hasn't been tested against measurement."], "values": {"unscreened_plasma_energy_of_free_electrons_eV": 2.66, "least_unscreened_plasma_energy_over_polarisations_eV": 2.39, "polarisation_of_plasmon_and_onset": "along c", "lowest_plasmon_eV": 13.47, "interband_onset_eV": null, "reflectance_percent": {"450 nm": 55, "550 nm": 57, "633 nm": 59, "650 nm": 59}, "permittivity_at_633_nm": {"ε1": 6.1, "ε2": 33}, "dip_in_reflectance": {"wavelength_nm": 410, "reflectance_percent": 52}, "interband_ε2": {"0.5 eV": 82, "0.75 eV": 53, "1 eV": 50, "1.25 eV": 38, "1.5 eV": 32, "2 eV": 33, "3 eV": 21, "5 eV": 10}, "colour_CIELAB": {"L*": 81, "a*": 0, "b*": 2, "C*": 2}, "sunlight_absorbed_by_an_opaque_piece_percent": 40, "daylight_through_a_10_nm_film_percent": 15, "width_of_hyperbolic_range_eV": 0.0, "absorption_of_a_small_sphere_in_water_um2_per_um3": {"400 to 700 nm": 10, "700 to 1350 nm": 3.7}, "mean_interband_ε2_from_800_to_2500_nm": 50}, "structure": {"cell": {"a": 7.362, "c": 3.008}, "sites": [["Ti", "4g", 0.1624, 0.6624, 0], ["Rh", "4h", 0.368, 0.868, 0.5], ["Sn", "2b", 0, 0, 0.5]], "relaxed_in": "r²SCAN", "starting_structure": "a calculated one from the Open Quantum Materials Database"}, "ground_state": {"method": "r²SCAN", "program": "dft", "energy_above_hull_meV_per_atom": 57, "magnetic_order": "none"}, "notes_on_the_results": {"notes": ["The free electrons' plasma energy is 2.66 eV (2.4 across c and 3.1 along c). The plasmon is given for light polarised along c, where the crystal conducts best. That polarisation's ε₁ first rises through zero at 0.77 eV, but with an ε₂ of 57 that is too damped to count as a plasmon. The lowest zero that is sharp, or has little loss, is the plasmon at 13.47 eV.", "Up to 8 eV, the mean ε₂ of the transitions between bands has a local peak of 83 at 0.5 eV. For light polarised along c, the ε₂ of the transitions between bands is already over 1 at 0.3 eV, the lowest energy that is looked at, so no onset is given. A clear window, in which it stays under 1 just above the plasmon, is looked for only where the plasmon lies under 5 eV.", "The absorption of a small sphere of it in water has no strong, clear peak between 0.5 and 5 eV, but rises to 46 μm² per μm³ by 5 eV. The sphere's plasmon needs ε₁ near −3.5 and a small ε₂.", "From 2.35 eV to 2.98 eV, ε₁ is negative for one polarisation and positive for another, and that is the widest of several such stretches. But to count as hyperbolic it has to be larger in size than ε₂ in both, and no such range is 0.05 eV wide. Within that stretch it comes nearest at 2.87 eV, where ε is 2.7 + 20i across c and −2.7 + 20i along c."]}, "run_times": {"this_property": ["r²SCAN single point with independent-particle optics (10 atoms, 350 k-points, 175-point k-mesh for the optics, 164 bands, k·p interpolation between the k-points): 89 s on 4 vCPUs (AMD EPYC)."]}}